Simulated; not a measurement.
{"formula": "RhPt3In", "space_group": "Cmcm", "property": "Bader charges", "method": {"name": "r²SCAN, with Bader's analysis of the density", "program": "our DFT code", "known_error": "In our tests on over 100 crystals, our DFT code's and VASP's mean charges of an element differed by 0.01 e in the median, and by about 0.3 e at most, in perchlorates, where our DFT code's match a calculation with all the electrons."}, "notes": ["Sites are numbered by element in the order of the structure's list, and are given only where an element's atoms differ by 0.05 e or more.", "A Bader charge is not an oxidation state: in a salt it's usually smaller, and in an alloy it also counts how the atoms share the space.", "Our own script averages the atoms' charges, and gives any maximum of the density on a bond between two like atoms of a non-metal or metalloid to those atoms.", "Electrons between the atoms, as in an electride, count as an atom's unless the density has a maximum there.", "The values leave out spin–orbit coupling.", "The remaining notes are on the crystal's structure and ground state.", "The magnetic orders were compared without spin–orbit coupling, which is strong on Rh, and can change which is lowest.", "r²SCAN can give a metal moments that are too large, or that the real one lacks, and can choose the wrong order."], "structure": {"cell": {"a": 3.957, "b": 19.992, "c": 3.981}, "sites": [["Rh", "4c", 0, 0.1505, 0.25], ["Pt", "4c", 0, 0.5514, 0.25], ["Pt", "4c", 0, 0.7492, 0.25], ["Pt", "4c", 0, 0.951, 0.25], ["In", "4c", 0, 0.3515, 0.25]], "relaxed_in": "r²SCAN", "starting_structure": "a calculated one from the Alexandria database"}, "values": {"mean_charges_e": {"Rh": -0.05, "Pt": -0.34, "In": 1.05}, "charges_of_unlike_sites_e": {"Pt1": -0.27, "Pt2": -0.48, "Pt3": -0.26}, "mean_basin_volumes_Å3": {"Rh": 15.0, "Pt": 16.9, "In": 12.9}}, "ground_state": {"method": "r²SCAN", "program": "our DFT code", "energy_above_hull_meV_per_atom": 59, "magnetic_order": "antiferromagnetic"}, "notes_on_the_results": {"notes": ["The remaining notes are on the crystal's structure and ground state.", "Spin–orbit coupling takes the ground state's largest spin moment from 0.50 to 0.33 μB."]}, "run_times": {"this_property": ["Our DFT code, r²SCAN single point with Bader charges (20 atoms, 280 k-points, spin-polarised): 1.9 min on 16 vCPUs (Intel Xeon)."]}}